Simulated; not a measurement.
{"formula": "NbMoCo6", "space_group": "Pmm2", "property": "magnetocrystalline anisotropy and orbital moments", "method": {"name": "r²SCAN with spin–orbit coupling, in the projected form, by second variation, summed by tetrahedra, without the spins' canting", "program": "dft", "known_error": "On 20 ferromagnetic metals in our tests, given their measured structures and orders, it had the measured easy direction for 16 and the anisotropy constant within a factor of two for 10, but another order can reverse its sign. r²SCAN has no unique form for spins that can tilt. On 60 random magnets with small cells, in the DFT code but with smearing, older PAW data and coarser k-meshes, the spin–orbit part in its multicollinear form, which we trust less, differed from the projected form's by a median of 21%, and had the other sign for 6."}, "notes": ["The anisotropy is for 0 K, and includes the dipolar energy. We haven't tested the orbital moments against measurements.", "The remaining notes are on the crystal's structure and ground state.", "r²SCAN puts the magnetic metals Cr, Fe and Co too low in energy beside many of their compounds, so one that has been made can seem unstable, most of all where that element is among its competing phases.", "r²SCAN can give a metal moments that are too large, or that the real one lacks, and can choose the wrong order."], "structure": {"cell": {"a": 4.176, "b": 5.06, "c": 4.598}, "sites": [["Nb", "1a", 0, 0, 0], ["Mo", "1d", 0.5, 0.5, 0.2557], ["Co", "1b", 0, 0.5, 0.947], ["Co", "1c", 0.5, 0, 0.321], ["Co", "2g", 0, 0.2644, 0.4782], ["Co", "2h", 0.5, 0.2452, 0.7787]], "relaxed_in": "r²SCAN", "starting_structure": "a calculated one from the Open Quantum Materials Database"}, "values": {"anisotropy_constant_MJ_per_m3": 0.51, "anisotropy_energy_meV_per_magnetic_atom": 0.051, "easy_axis": "a", "hard_axis": "c", "direction_is_clear_of_the_k_point_error": true, "orbital_moments_μB": {"spins along a": {"Mo": 0.002, "Co1": 0.073, "Co2": 0.078, "Co3": 0.074, "Co4": 0.077}, "spins along b": {"Mo": 0.001, "Co1": 0.057, "Co2": 0.053, "Co3": 0.078, "Co4": 0.077}}}, "ground_state": {"method": "r²SCAN", "program": "dft", "energy_above_hull_meV_per_atom": 84, "magnetic_order": "antiferromagnetic"}, "notes_on_the_results": {"notes": ["In the calculated order, spins are parallel out to 2.68 Å, and opposed in all of the Co1–Co3 pairs at 2.72 Å and in all of the Co2–Co4 pairs at 2.79 Å. An element's sites are numbered as they come in the structure. The real crystal's pattern can be another.", "Spin–orbit coupling is added to the collinear state by second variation. In r²SCAN the spin moments within atomic spheres are Nb ±0.10, Mo ±0.13, Co1 ±1.43, Co2 ±1.48, Co3 ±1.70, Co4 ±1.68 μB.", "The easiest direction is a. Spins along b cost 0.051 meV per magnetic atom more, and along c, the hardest, 0.142. The barrier between the first two is K = 0.51 MJ/m³, to within about 0.03 from the k-points and how they are summed.", "In meV per magnetic atom, the energy along b less that along a is made of +0.047 from spin–orbit coupling in second variation with smearing, +0.001 from removing the smearing and +0.003 from the dipolar fields between the atoms (without a sample's shape). Half the change in each element's spin–orbit energy is Nb +0.006, Mo +0.001, Co +0.040. That splits what two elements cause together equally between them, and would add up to the first part if second order were exact.", "Orbital moments are means over a site's atoms, projected on orthogonalised (Löwdin) atomic orbitals, in second variation, and positive where parallel to the atom's spin.", "The dipolar part is summed over the spin density of the run without spin–orbit coupling. It leaves out each atom's field on itself, taking an atom to be all the points that lie nearest to it.", "In its projected form, r²SCAN sees the spin density only along the direction that is being tested, so a tilt of the spins away from that direction has no exchange field. Symmetry lets the spins cant when they lie along some of these directions. The projected form leaves out the energy of that canting, which can exceed the whole anisotropy, and reverse its sign.", "The finest k-mesh has 1,728 points. The directions' energies are summed on it by tetrahedra, which have no smearing but converge more slowly with the k-mesh. The density, the spin and orbital moments and the elements' shares have a Gaussian smearing of 0.1 eV. The PAW data and the cutoff, of 561 eV, are the defaults of the DFT code."]}, "run_times": {"this_property": ["r²SCAN single point (16 atoms, 216 k-points, spin-polarised): 50 s on 8 vCPUs (Intel Xeon).", "NumPy and SciPy, dipolar sum over the spin density: 6 s on 8 vCPUs (Intel Xeon).", "r²SCAN single point with force-theorem magnetic anisotropy, continued from the converged state (16 atoms, 216 k-points, 1,728-point k-mesh for the non-self-consistent bands, spin-polarised): 17 min on 8 vCPUs (Intel Xeon).", "Together these used 2.4 vCPU-hours."]}}